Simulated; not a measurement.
{"formula": "C4H2CsN3O4", "space_group": "P2_1/c", "property": "refractive index and optical absorption", "method": {"name": "r²SCAN+rVV10 by independent particles, moved to HSE06's gap, without excitons, local fields, phonons or spin–orbit coupling", "program": "dft", "known_error": "In our tests on 54 crystals with direct gaps over 1.2 eV, it missed the refractive index measured below the gap by 3% on average, while Abbe numbers were about a quarter too high, and absorption near the edge was often only half the measured."}, "notes": ["Local fields, which are strong in a molecule or a molecular ion, would lower the index most along its bonds, and can halve the birefringence, though they hardly changed a carbonate's.", "Coordinates of k are in the reciprocal axes of the conventional cell.", "The remaining notes are on the crystal's structure and ground state.", "The gap in r²SCAN+rVV10 is typically 20 to 30% too narrow, by our tests."], "caution": "The crystal's structure or ground state is in some doubt; see the notes after the results.", "values": {"refractive_index_at_long_wavelengths": 1.7, "electronic_permittivity": 2.9, "refractive_index_at_589_nm": 1.73, "refractive_index_at_589_nm_by_polarisation": {"at 40° from c": 1.49, "along b": 1.82, "at 45° from a": 1.86}, "birefringence_at_long_wavelengths": 0.347, "birefringence_at_589_nm": 0.374, "abbe_number": 36, "onset_of_direct_absorption_at_1_per_μm_eV": 5.22, "onset_above_band_gap_eV": 0.26, "onset_of_direct_absorption_at_10_per_μm_eV": 5.42, "direct_absorption_at_589_nm_per_μm": 0, "efficiency_of_an_ideal_solar_cell_0.5_μm_thick_by_direct_absorption_percent": 0.0}, "structure": {"cell": {"a": 8.263, "b": 10.461, "c": 7.874, "beta": 95.53}, "sites": [["Cs", "4e", 0.1551, 0.1503, 0.3985], ["C", "4e", 0.1898, 0.505, 0.4324], ["C", "4e", 0.2362, 0.6374, 0.4802], ["C", "4e", 0.3595, 0.6843, 0.5966], ["C", "4e", 0.4863, 0.6251, 0.72], ["O", "4e", 0.0867, 0.0199, 0.8155], ["O", "4e", 0.2653, 0.0859, 0.0243], ["O", "4e", 0.4165, 0.1971, 0.699], ["O", "4e", 0.481, 0.5029, 0.7319], ["N", "4e", 0.1538, 0.7383, 0.4063], ["N", "4e", 0.2187, 0.6563, 0.9708], ["N", "4e", 0.3424, 0.6884, 0.0842], ["H", "4e", 0.4088, 0.6175, 0.1515], ["H", "4e", 0.3579, 0.0507, 0.112]], "relaxed_in": "r²SCAN+rVV10", "starting_structure": "a measured one from the Crystallography Open Database"}, "ground_state": {"method": "r²SCAN+rVV10", "program": "dft", "energy_above_hull_meV_per_atom": 174, "magnetic_order": "none"}, "notes_on_the_results": {"notes": ["Every transition is moved up by 1.26 eV, which makes the least direct gap 5.00 eV, as in HSE06. The band gap in HSE06 is 4.96 eV, and without phonons nothing is absorbed between the two.", "The transition across r²SCAN+rVV10's least direct gap, at the zone-boundary point k = (0.5, 0, 0), is weak: its Kane energy 2|p|²/m is 0.02 eV, as a mean over polarisations. That is summed over the 2 transitions within about 0.03 eV of the lowest. The first transition at that point whose mean Kane energy is 1 eV or more lies 0.39 eV higher.", "Some polarisation reaches 1 per μm at 5.17 eV, and at 5.52 eV all of them do, a spread of 0.35 eV. The first polarisation lies at 43° from c and the last at 36° from a, 88° apart.", "Up to 12 eV, the mean ε₂, smoothed by 0.1 eV, has 5 peaks, of which the lowest in energy and the most prominent are 2.4 at 6.1 eV, 3.5 at 6.6 eV, 2.0 at 9.0 eV and 1.6 at 9.6 eV.", "The onsets share the error of HSE06's gap. In our tests on crystals other than halides to which it gave 4 to 6 eV, HSE06 missed 14 measured band gaps by 0.4 eV on average, nearly always too narrow, and 28 edges of absorption by as much, either way.", "The remaining notes are on the crystal's structure and ground state.", "Its volume ends 6% smaller than in the measured structure from which it began."]}, "run_times": {"this_property": ["HSE06 single point with band energies (56 atoms, 8 k-points, bands at 5 k-points): 30 s on 32 vCPUs (AMD EPYC).", "r²SCAN+rVV10 single point with independent-particle optics (56 atoms, 36 k-points, 284 bands, k·p interpolation between the k-points): 77 s on 16 vCPUs (AMD EPYC).", "r²SCAN+rVV10 single point with independent-particle optics (56 atoms, 36 k-points, 1 k-point for the optics, 91 empty bands): 40 s on 16 vCPUs (AMD EPYC).", "Together these used 47 vCPU-minutes."]}}